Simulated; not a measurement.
{"formula": "Na2USnS4", "space_group": "P2/m", "property": "magnetic ordering temperature, exchange couplings and magnons", "method": {"name": "r²SCAN fit to collinear orders' energies, with a classical Monte Carlo", "program": "The DFT code and UppASD 6.0.2", "known_error": "Our tests had too few crystals with such spins to give its error."}, "notes": ["The couplings are from the energies of collinear orders, with the relaxed crystal held. 20 runs were made, in cells of up to 32 atoms. The k-meshes have 24 to 60 points.", "The Curie–Weiss temperature is much rougher than an ordering temperature, and can have the wrong sign where couplings compete.", "With the same couplings, quantum spins S would have mean-field and Curie–Weiss temperatures (S + 1)/S times as large as these classical ones.", "The remaining notes are on the crystal's structure and ground state.", "A partly filled 5f shell has several states in r²SCAN, and a calculation can end in one that is up to 0.1 eV per atom above the lowest, with another gap and another ranking of the magnetic orders.", "The ground state's moments on uranium are the spins alone, without the orbital moments that spin–orbit coupling brings. The real moments on uranium, and their order, may be quite different, or they may vanish.", "r²SCAN puts the filled 5f levels of uranium too high and the empty ones too low, so the real gap may be much wider than r²SCAN's.", "With spin–orbit coupling a gap in r²SCAN is usually too narrow, so it needn't be nearer the real one than the gap without.", "r²SCAN can choose the wrong magnetic order, or give one to a crystal that really has none."], "values": {"neel_temperature_K": null}, "structure": {"cell": {"a": 6.906, "b": 4.081, "c": 7.178, "beta": 109.49}, "sites": [["Na", "1a", 0, 0, 0], ["Na", "1f", 0, 0.5, 0.5], ["U", "1e", 0.5, 0.5, 0], ["Sn", "1g", 0.5, 0, 0.5], ["S", "2m", 0.271, 0, 0.7679], ["S", "2n", 0.2708, 0.5, 0.2343]], "relaxed_in": "r²SCAN", "starting_structure": "a calculated one from the Alexandria database"}, "ground_state": {"method": "r²SCAN", "program": "dft", "energy_above_hull_meV_per_atom": 40, "magnetic_order": "antiferromagnetic"}, "notes_on_the_results": {"notes": ["Because of the f moments of U, none of the figures below is given as a value.", "They are fitted to E = −Σ J e·e over pairs of unit vectors, so a positive J favours parallel spins. There are 7 couplings, out to 8.3 Å, which take in those of longer bonds. Of the couplings, 1 is too small to tell from none, and taken as none. The fit misses the energies by 0.02 meV per spin, where those energies span 13 meV per spin. The spins are U 2.0 μB, by the orders' net moments. Spin–orbit coupling is left out, and the functional describes the f moments of U badly, so what follows may be far from the truth.", "The chief couplings in meV, each with the first atom's number of such neighbours and how their spins lie: U–U +6.17 (2 at 4.08 Å, parallel), +0.05 (2 at 6.91 Å, parallel), −0.43 (2 at 7.18 Å, opposed), +0.04 (4 at 8.02 Å, parallel), +0.09 (2 at 8.16 Å, parallel), −0.12 (4 at 8.26 Å, opposed).", "All of one atom's couplings add up to: U +14.1 meV. In such a sum each counts as positive where it favours this order. In the model, parallel spins lie 1.3 meV per spin above this order, with the structure held.", "In the model this order is stable against every small turn, so no spiral, canting or other order lies lower.", "In a classical Monte Carlo (UppASD) it orders at 22 K, against 55 K in mean field. The Curie–Weiss temperature is +44 K for these classical spins.", "Magnons, by UppASD's linear spin-wave theory without anisotropy: their band is 26 meV wide, and long waves travel at 2.7 km/s in the fastest direction and 0.58 in the slowest."]}, "run_times": {"this_property": ["r²SCAN single point, 20 runs (spin-polarised): from 7 s (16 atoms, 48 k-points) to 65 s (32 atoms, 36 k-points) on 16 vCPUs, summing to 6.5 min.", "UppASD, classical Heisenberg Monte Carlo temperature scan with the model's ground state and spin waves (2 spins and 16 couplings per cell, supercells of some thousands of spins): 16 s on 16 vCPUs (Intel Xeon).", "Together these used 1.8 vCPU-hours."]}}